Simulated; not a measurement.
{"formula": "SnS", "space_group": "Pnma", "property": "a calculation that gave no result", "of": {"calculation": "a search for hops in a learned potential", "settings": {"ion": "S", "by": "interstitial"}}, "method": {"name": "a search for hops in a learned potential, for the crystal as relaxed in r²SCAN+rVV10", "program": "UPET 0.3.1, and the DFT code"}, "caution": "The crystal's structure or ground state is in some doubt; see the notes after the results.", "structure": {"cell": {"a": 11.176, "b": 3.956, "c": 4.444}, "sites": [["Sn", "4c", 0.1186, 0.25, 0.1289], ["S", "4c", 0.3501, 0.25, 0.0154]], "relaxed_in": "r²SCAN+rVV10", "starting_structure": "a measured one from the Crystallography Open Database"}, "ground_state": {"method": "r²SCAN+rVV10", "program": "dft", "energy_above_hull_meV_per_atom": 0, "magnetic_order": "none"}, "notes_on_the_results": {"notes": ["No barrier is given for interstitial S, since the search in the learned potential failed to reach the saddle of a hop that may decide the barrier, and a second search, in PET-OMat, gave no sound path either. So DFT had no sound path to calculate. The search ran in the learned potential PET-MAD, in a supercell of 64 atoms that repeats every 11.9 Å, with the crystal's lattice held. The interstitial and its saddles were then relaxed again in a cell of 320 atoms (21.3 Å), whose energies are given. The potential has no notion of charge. The interstitial can rest in several forms. Form A is a pair of S atoms 2.02 Å apart that share one S site. Form B, which is 0.06 eV higher, is a pair of S atoms 2.04 Å apart that share one S site. Form C, which is 0.08 eV higher, is a pair of S atoms 2.02 Å apart that share one S site. Form D, which is 0.13 eV higher, is at (0.04, 0.25, 0.83), with 1 Sn at 2.32 Å, 2 more Sn at 2.74 Å and 3 S at 2.85 to 3.05 Å. Energies are counted from the interstitial's lowest form. The interstitial's lowest hops are one from form C to form C, of 1.14 Å along b, with its saddle at 0.10 eV; one from form A to form B, in which the interstitial only turns in place, 2 atoms moving by 1.07 and 1.04 Å, at 0.16 eV; one from form A to form C, of 1.03 Å, at 0.17 eV; one from form A to form A, in which the interstitial only turns in place, 2 atoms moving by 1.41 and 1.41 Å, at 0.29 eV; one from form A to form A, in which 3 atoms move together, by 2.54, 1.12 and 1.12 Å, at 0.46 eV. Of 37 candidate hops, 16 were followed to a saddle, and 9 of those proved to be several hops in a row. As the potential relaxes them, without DFT, the hops that it followed to a saddle cross the crystal in the bc plane at 0.46 eV, which is at best an upper limit. That figure doesn't count as a value. Halfway along, and roughly relaxed by the potential in the smaller cell, one hop whose saddle wasn't reached lies at 0.32 eV. The search broke down there, so that is no result. Its band had its highest image at 0.42 eV when given up, which is no result either. The search was then repeated with PET-OMat as the potential. As the potential relaxes them, without DFT, the hops that it followed to a saddle cross the crystal in the bc plane at 0.36 eV, which is at best an upper limit. That figure doesn't count as a value. Halfway along, and roughly relaxed by the potential in the smaller cell, one hop whose saddle wasn't reached lies at 0.21 eV. The search broke down there, so that is no result. Its band had its highest image at 6.41 eV when given up, which is no result either. Every barrier, place, length and energy here, but the perfect crystal's, comes from structures that the learned potential relaxed and DFT didn't. Fixed settings of the search for hops, unless a run says otherwise: BFGS relaxes the defect's forms to 0.015 eV/Å or for 150 steps, whichever comes first. A band starts with 5 to 9 images between its ends, and has springs of 1 eV/Å² and the improved tangent. FIRE moves it to 0.3 eV/Å or for 25 steps, and then, with its top image climbing and looser limits for the others, to 0.04 eV/Å or for 80 steps. A band that passes a resting place is split there. A top image that hasn't settled is then moved on its own, by BFGS. A hop is given up if its ends relax to other places, if over 0.12 eV/Å is left on its top image, or if an atom jumps over 2.2 Å between images. In a larger cell BFGS relaxes each form and saddle to 0.01 eV/Å or for 110 steps, with a saddle kept from moving along its band. Any band still running 120 minutes into the search is stopped, and so is any relaxation at 180 minutes. Within one search, any second potential only recalculates the energies, with no atom moved, and its figures aren't given here.", "The remaining notes are on the crystal's structure and ground state.", "At its size, the gap in r²SCAN+rVV10 is typically 20 to 40% too narrow, by our tests, and can be under half the real one."]}, "run_times": {"this_calculation": ["The learned potential PET-MAD, relaxations and nudged elastic bands for an interstitial's hops (65 atoms, at least 16 paths, minima and saddles relaxed again with 321 atoms): 36 min on 16 vCPUs (Intel Xeon).", "The learned potential PET-OMat, relaxations and nudged elastic bands for an interstitial's hops (65 atoms, at least 18 paths, minima and saddles relaxed again with 321 atoms): 18 min on 16 vCPUs (Intel Xeon).", "Together these used 14 vCPU-hours."]}}